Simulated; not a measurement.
{"material": "amorphous Si₆₅B₃₅ oxynitride with 21% N", "nominal_atomic_percent": {"B": 13.2, "N": 13.08, "O": 49.21, "Si": 24.51}, "how_its_cells_were_made": "The learned potential PET-MAD-S 1.6 cooled 6 melts of about 99 atoms (starting temperature 3800 to 4400 K) at 100 to 120 K/ps, with its pressure corrected to DFT's, to 45% of their starting temperature, and then to 300 K in a few ps. VASP, in r²SCAN+rVV10 without spin, then relaxed each glass's atoms and volume at 0 K. Springs kept the hot anions from pairing. So fast a quench leaves more disorder than a real glass has, and the composition may really crystallise or unmix.", "caution": "Some of these results are doubtful; see the notes after them.", "cell": "Number 5 of 6. One cell's values scatter about the glass's.", "atoms_in_the_cell": {"B": 13, "N": 13, "O": 50, "Si": 25}, "structure": {"method": "A learned potential's quench, last relaxed in r²SCAN+rVV10 by our DFT code.", "cubic_cell_side_angstrom": 11.529, "positions_angstrom": {"B": [[11.0, 4.2, 7.26], [5.82, 9.54, 10.04], [6.18, 9.87, 0.93], [10.22, 9.55, 1.51], [0.77, 4.71, 2.25], [2.56, 2.61, 1.38], [10.81, 5.56, 4.08], [5.81, 7.43, 0.89], [5.88, 5.2, 2.19], [7.15, 1.91, 4.51], [8.14, 10.92, 1.65], [4.63, 7.11, 6.2], [5.86, 0.59, 4.34]], "N": [[1.46, 3.52, 1.71], [0.64, 3.51, 7.92], [8.85, 0.65, 1.56], [0.53, 5.86, 1.35], [10.88, 1.52, 3.31], [5.85, 1.96, 3.8], [8.13, 2.7, 5.16], [0.35, 4.01, 10.83], [10.55, 5.18, 8.36], [5.92, 10.19, 11.13], [10.08, 3.52, 6.41], [0.8, 7.21, 7.49], [2.78, 5.6, 8.5]], "O": [[5.02, 8.41, 6.38], [3.29, 6.81, 6.2], [0.34, 6.65, 10.21], [5.06, 4.48, 3.0], [3.3, 2.87, 4.19], [10.13, 7.93, 6.03], [6.07, 7.25, 11.07], [6.79, 10.84, 1.73], [9.38, 5.95, 1.11], [8.84, 3.32, 0.6], [7.14, 4.73, 1.94], [2.62, 5.48, 11.18], [3.23, 8.37, 8.28], [4.51, 10.72, 7.4], [11.46, 5.81, 5.39], [3.85, 2.47, 1.79], [7.19, 0.51, 4.75], [10.66, 6.82, 3.36], [7.75, 7.78, 7.06], [10.71, 8.31, 1.23], [4.89, 11.25, 4.69], [7.94, 5.2, 6.44], [9.45, 5.02, 4.2], [7.59, 5.14, 10.87], [5.72, 9.0, 8.86], [10.09, 2.73, 9.48], [1.12, 1.93, 5.4], [10.32, 0.73, 6.02], [8.52, 1.54, 7.7], [2.88, 3.67, 6.57], [9.23, 10.01, 7.25], [0.36, 10.31, 6.93], [6.65, 6.11, 8.65], [3.43, 1.2, 6.26], [5.43, 6.37, 1.67], [0.57, 10.99, 4.49], [8.59, 1.09, 10.46], [2.02, 1.79, 0.34], [5.0, 4.97, 10.28], [9.97, 7.84, 8.64], [10.85, 1.7, 0.57], [3.01, 3.39, 9.37], [10.49, 0.25, 8.68], [0.15, 4.6, 3.42], [2.73, 10.19, 5.68], [5.63, 6.18, 6.22], [0.96, 8.41, 5.09], [5.9, 8.64, 1.49], [11.06, 10.64, 1.67], [8.85, 9.73, 1.63]], "Si": [[0.99, 5.59, 11.28], [7.01, 6.33, 7.08], [1.17, 9.93, 5.54], [6.34, 5.88, 10.2], [10.52, 0.61, 2.03], [8.84, 4.29, 5.45], [4.57, 2.95, 3.2], [2.5, 7.03, 7.64], [9.08, 1.77, 0.34], [3.44, 4.9, 9.92], [0.68, 2.74, 0.4], [11.18, 6.73, 8.71], [4.55, 9.15, 7.73], [11.19, 3.88, 9.31], [0.06, 0.99, 4.65], [0.09, 7.31, 5.91], [9.37, 1.37, 9.08], [10.48, 11.01, 7.25], [2.65, 2.44, 5.58], [3.91, 11.24, 5.98], [10.66, 6.78, 1.77], [9.23, 8.37, 7.28], [8.27, 4.84, 0.78], [9.23, 2.06, 6.32], [2.27, 3.99, 8.01]]}}, "density": {"method": "The volume that VASP's r²SCAN+rVV10 gave after the learned potential's quench.", "known_error": "It was 4% from the measured density (root mean square) in 45 oxide glasses and dense films.", "caution": "Some of these results are doubtful; see the notes after them.", "g_per_cm3": 1.98, "notes_on_the_results": {"caution": ["In this cell, 11% of the volume lies over 2.2 Å from any atom, where another cell of this glass has 1%. Such holes can put the density, the conductivity and the dielectric constants far under a dense film's."]}}, "thermal_conductivity": {"method": "Calculated by the harmonic theory of Allen and Feldman, in r²SCAN+rVV10 without spin, by our plane-wave PAW DFT code. That relaxed the cell's atoms again at its volume, to 0.003 eV/Å, and found its force constants by perturbation theory, at 500 eV and Γ. They were interpolated to 4×4×4 wavevectors, with the long-ranged forces of the Born charges. A mode's diffusivity sums its couplings to the others by the heat flux, and we gave that sum's delta function a Gaussian's standard deviation of 1.8 meV, which is four spacings of the lower half of the modes. The modes have Bose–Einstein statistics, and the structure is frozen at every temperature. Anharmonicity, the long free paths of sound waves, any electrons' heat and a film's interfaces are left out.", "known_error": "It usually reads low, and it failed its check on films. For about 55 bulk oxide glasses at room temperature, it gave a median 0.8 of the measured value, and 0.65 to 1.1 for eight in ten. About a quarter of those were measured as diffusivities, which we multiplied by our own heat capacities. For 19 oxide and nitride films the median was 0.8 too, but that range was 0.5 to 1.6, and it predicted the changes between one laboratory's films no better than assuming none. In–Zn and In–Ga–Zn oxides read 0.45 to 0.75, and no oxide of Hf or Zr could be checked. Other temperatures are nearly unchecked, and the cold values can be much lower still, as Si₃N₄'s was at 100 K.", "at_300_k_w_per_m_k": 0.715, "along_x_y_and_z_at_300_k_w_per_m_k": [0.713, 0.786, 0.648], "by_temperature_w_per_m_k": {"100 K": 0.345, "150 K": 0.485, "200 K": 0.585, "250 K": 0.659, "300 K": 0.715, "400 K": 0.796, "500 K": 0.849, "600 K": 0.885}}, "dielectric_response": {"method": "Perturbation theory in r²SCAN+rVV10 by our DFT code, on a shifted 2×2×2 mesh, with the ions' part from the harmonic modes at Γ. One soft mode can dominate that part in a cell.", "known_error": "These weren't themselves checked against measurements. In 356 oxide cells both constants were a median 2% above those of a method in VASP, whose static constant erred by about 25% against measured oxides. That one was 1.6 to 1.8 times too high for five of nine films with much La or Zr, and only 0.4 to 0.6 of the four highest measured constants, those of Nb₂O₅, SrTa₂O₆, LaLuO₃ and a bismuth borate.", "electronic_dielectric_constant": 2.23, "static_dielectric_constant": 3.79, "mean_born_charges_e": {"B": 2.09, "N": -1.85, "O": -1.6, "Si": 3.08}}, "notes_on_the_results": {"caution": ["In this cell, as last relaxed in r²SCAN+rVV10 by our DFT code, boron has only two neighbours within 2 Å at 1 of 13 sites. The learned potential's fast quench often leaves such atoms, which a real glass needn't have. In r²SCAN+rVV10, cells with them typically have a harmonic mode at 1,800 to 2,100 cm⁻¹, which cells without them lack."]}, "run_times": ["r²SCAN+rVV10 relaxation, perturbation theory with a field and Allen–Feldman sums in our DFT code (101 atoms): 451 s on 16 vCPUs (AMD EPYC)."]}